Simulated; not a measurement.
{"formula": "RbK2PuO5", "space_group": "Immm", "property": "band gap", "method": {"name": "HSE06, without phonons or spin–orbit coupling", "program": "dft", "known_error": "We have no test on such magnets, and in our tests on four magnetic dioxides of actinides HSE06 missed the measured gap by 0.3 eV on average."}, "notes": ["Whether the gap is direct is judged in the zone of the magnetic cell, which is twice as large as the crystal's primitive cell and folds its bands.", "Spin–orbit coupling, which is left out, splits a partly filled f shell, and may change this gap markedly.", "The remaining notes are on the crystal's structure and ground state.", "A partly filled 5f shell has several states in r²SCAN, and a calculation can end in one that is up to 0.1 eV per atom above the lowest, with another gap and another ranking of the magnetic orders.", "r²SCAN puts the filled 5f levels of plutonium too high and the empty ones too low, so the real gap may be much wider than r²SCAN's, as it was by 1.5 to 2 eV in our tests of three dioxides.", "r²SCAN can choose the wrong magnetic order, or give one to a crystal that really has none."], "caution": "The crystal's structure or ground state is in some doubt; see the notes after the results.", "structure": {"cell": {"a": 4.316, "b": 6.284, "c": 12.192}, "sites": [["Rb", "2a", 0, 0, 0], ["K", "4j", 0.5, 0, 0.2759], ["Pu", "2c", 0.5, 0.5, 0], ["O", "2d", 0.5, 0, 0.5], ["O", "8l", 0, 0.2148, 0.3868]], "relaxed_in": "r²SCAN", "starting_structure": "a calculated one from the Alexandria database"}, "values": {"band_gap_eV": 3.28, "gap_type": "indirect, but nearly direct", "least_direct_gap_eV": 3.29, "band_gap_with_spin_orbit_eV": null}, "ground_state": {"method": "r²SCAN", "program": "dft", "energy_above_hull_meV_per_atom": 0, "band_gap_eV": 1.97, "band_gap_with_spin_orbit_eV": 1.43, "magnetic_order": "antiferromagnetic"}, "notes_on_the_results": {"notes": ["HSE06 with spin–orbit coupling isn't set up here for magnets. The change that the coupling makes in r²SCAN would leave a gap of 2.74 eV, but what it does to this partly filled shell there needn't hold in HSE06.", "The remaining notes are on the crystal's structure and ground state.", "The ground state's moments on plutonium are the spins alone, without the orbital moments that spin–orbit coupling brings. The real moments on plutonium, and their order, may be quite different, or they may vanish."]}, "run_times": {"this_property": ["HSE06 single point with band energies, 2 runs (18 atoms, 3×3×3 k-mesh, bands at 5 k-points, spin-polarised): 3.4 to 6.7 min each on 16 vCPUs.", "PBEsol+U single point, 2 runs (18 atoms, 8 k-points, spin-polarised): 12 to 13 s each on 4 vCPUs (Intel Xeon).", "PBEsol+U search for the lowest filling of the orbitals (18 atoms, 8 k-points, spin-polarised, light settings): 11 s on 4 vCPUs (Intel Xeon).", "Together these used 2.7 vCPU-hours."]}}